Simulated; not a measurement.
{"material": "amorphous Si₅₁Ta₃₁Hf₁₈ oxide", "family": "optical oxide films and glasses", "design": {"base": "Si", "second": "Ta", "second_percent": 31, "third": "Hf", "third_percent": 18, "fourth": null, "fourth_percent": 0}, "nominal_atomic_percent": {"Hf": 5.71, "O": 68.3, "Si": 16.16, "Ta": 9.83}, "method": "One cell of this glass, which learned potentials quenched from the melt and DFT then relaxed. One cell's values scatter about the glass's. Springs kept the hot anions from pairing. So fast a quench leaves more disorder than a real glass has, and the composition may really crystallise or unmix. VASP then calculated the cells in r²SCAN+rVV10 at one k-point, without spin. A learned potential proposes how the ions follow a strain or a field, and directions in which it slides are pinned. That can leave one cell's modulus a fifth too high. The moduli are Voigt's averages, an upper bound. Neighbours are counted within 1.32 times the cation's usual distance to its three nearest anions, and their means are over the cations. The mean bond length averages each kind of bond's median. The formation energy is from the elements' crystals and molecules, with no correction. The electrons' responses are plain r²SCAN's. The spectrum is of independent electrons on a finer mesh, with the empty bands raised by HSE06's shift. Tauc's line is fitted where α is 30,000 to 200,000 per cm, and no gap is given where it ends well below the cells' lowest transitions. The index is at 633 nm, from ε∞ in a finite field, with that spectrum's dispersion.", "check_against_measurements": {"summary": "Against measurements on dense films and bulk glasses of oxides and oxynitrides, this method's mean error, and its root-mean-square error in a change, were: density 1% low and 5% (45 cases); Young's modulus 18% low and 21% (29 cases); index 1% high and 3% (34 cases); dielectric constant κ 3% low and 37% (76 cases); Tauc gap 13% low and 23% (31 cases, and 1 with no value). Over amorphous materials of all sorts, they were 1% high and 2% for 50 bond lengths, and 1% high and 13% for 53 coordination numbers. No formation energy or thermal conductivity was compared.", "properties": {"density": {"bar": "met", "least_change_taken_as_resolved": "12%"}, "Young's modulus": {"bar": "missed, with an error in a change of 21% (23% among films), against a bar of 11% and 64% for predicting no change", "least_change_taken_as_resolved": "26%"}, "refractive index": {"bar": "missed, with an error in a change of 4.1% among films, against a bar of 3.5% and 19% for predicting no change", "least_change_taken_as_resolved": "7%"}, "dielectric constant κ": {"bar": "missed, with an error in a change of 37% (45% among films), against a bar of 15% and 90% for predicting no change", "least_change_taken_as_resolved": "57%"}, "Tauc gap": {"bar": "missed, with an error in a change of 23%, against a bar of 9% and 39% for predicting no change", "least_change_taken_as_resolved": "26%"}, "mean bond length": {"bar": "missed, with an error in a change of 2.7% among films, against a bar of 2% and 22% for predicting no change", "least_change_taken_as_resolved": "4%"}, "mean coordination number": {"bar": "missed, with an error in a change of 13% (15% among films), against a bar of 10% and 69% for predicting no change", "least_change_taken_as_resolved": "17%"}}}, "atoms_in_the_cell": {"Hf": 6, "O": 69, "Si": 16, "Ta": 10}, "density_g_per_cm3": 4.928, "youngs_modulus_gpa": 73.677, "mean_coordination": 4.594, "mean_bond_length_angstrom": 1.818, "formation_energy_ev_per_atom": -3.08, "static_dielectric_constant": 7.397, "refractive_index": 1.73, "tauc_gap_ev": 5.204, "bulk_modulus_gpa": 46.876, "shear_modulus_gpa": 29.755, "electronic_dielectric_constant": 2.918, "hse06_gap_between_levels_at_gamma_ev": 5.383, "failures": [], "structure_from_the_learned_potential": {"cubic_cell_side_angstrom": 11.546, "positions_angstrom": {"Hf": [[3.608, 11.169, 10.222], [9.912, 8.163, 9.722], [4.707, 0.947, 2.013], [1.064, 5.519, 10.488], [6.411, 8.547, 11.135], [1.586, 1.879, 11.46]], "O": [[5.119, 11.241, 8.972], [6.712, 10.025, 0.887], [3.202, 6.383, 3.441], [8.691, 1.109, 7.656], [8.78, 8.484, 8.136], [7.736, 8.283, 5.605], [8.14, 11.177, 2.782], [10.587, 10.23, 9.926], [9.375, 3.215, 11.443], [2.835, 5.963, 9.69], [6.069, 1.544, 0.672], [9.558, 3.946, 4.457], [3.556, 2.275, 2.753], [11.455, 8.45, 8.317], [0.355, 7.61, 10.946], [7.361, 5.765, 5.054], [6.735, 2.463, 6.65], [7.349, 2.313, 9.837], [11.168, 5.124, 0.371], [4.69, 5.198, 7.922], [7.046, 10.268, 7.243], [4.52, 3.36, 5.099], [9.983, 5.665, 6.815], [9.374, 10.157, 6.062], [2.028, 9.062, 1.17], [1.809, 10.201, 6.824], [4.59, 9.51, 7.08], [0.256, 3.837, 6.539], [6.289, 6.962, 7.175], [6.133, 1.238, 3.708], [6.17, 6.937, 0.68], [6.16, 6.299, 9.853], [4.646, 4.162, 10.295], [3.864, 10.737, 2.29], [2.012, 6.471, 0.979], [3.36, 0.826, 0.273], [8.494, 8.815, 11.136], [1.557, 2.701, 4.46], [11.095, 11.47, 7.593], [4.3, 9.547, 11.449], [1.167, 1.988, 1.838], [1.974, 4.363, 2.504], [1.707, 3.718, 10.989], [4.238, 1.717, 7.339], [9.132, 6.09, 1.791], [10.388, 10.448, 0.934], [7.178, 4.255, 0.382], [7.279, 4.668, 8.143], [8.809, 0.401, 11.372], [8.918, 8.542, 2.459], [11.393, 7.739, 1.975], [9.27, 6.297, 10.301], [1.703, 1.717, 6.916], [4.05, 0.166, 5.195], [1.988, 10.219, 9.644], [0.019, 5.172, 8.874], [11.083, 1.486, 5.485], [3.204, 8.802, 4.554], [2.717, 3.652, 8.386], [5.388, 7.444, 4.637], [11.481, 0.924, 10.916], [2.586, 1.272, 9.409], [4.38, 8.26, 2.243], [8.199, 2.072, 2.178], [9.688, 3.445, 8.125], [10.158, 6.84, 4.059], [6.02, 8.867, 9.247], [4.267, 5.125, 1.305], [8.524, 1.078, 4.841]], "Si": [[2.904, 5.57, 2.063], [0.764, 2.472, 5.832], [3.681, 4.737, 9.09], [2.028, 2.806, 2.928], [7.774, 1.093, 3.417], [10.373, 11.35, 11.123], [6.138, 5.801, 8.29], [5.753, 9.996, 8.17], [10.809, 4.513, 7.629], [8.262, 9.243, 6.808], [6.628, 7.098, 5.605], [4.09, 7.687, 3.724], [9.948, 7.287, 2.535], [1.023, 7.812, 0.875], [2.824, 2.092, 8.014], [3.621, 9.423, 1.402]], "Ta": [[0.558, 10.145, 8.399], [5.197, 1.896, 5.676], [8.547, 10.008, 1.384], [7.874, 2.84, 8.149], [3.371, 10.143, 5.852], [9.701, 0.471, 6.275], [5.66, 5.251, 11.527], [9.254, 5.528, 5.082], [7.844, 2.091, 0.246], [9.385, 5.1, 0.182]]}}, "structure_relaxed_by_dft": {"cubic_cell_side_angstrom": 11.432, "positions_angstrom": {"Hf": [[3.647, 11.057, 10.089], [9.852, 8.023, 9.605], [4.651, 0.939, 2.016], [1.074, 5.471, 10.436], [6.352, 8.399, 10.97], [1.592, 1.825, 11.329]], "O": [[5.166, 11.204, 8.845], [6.613, 9.895, 0.832], [3.123, 6.277, 3.471], [8.509, 1.036, 7.62], [8.698, 8.34, 8.034], [7.758, 8.097, 5.467], [7.998, 11.082, 2.738], [10.5, 10.059, 9.833], [9.337, 3.134, 11.266], [2.836, 5.97, 9.647], [6.017, 1.489, 0.685], [9.515, 3.848, 4.475], [3.507, 2.305, 2.698], [11.376, 8.318, 8.191], [0.32, 7.546, 10.831], [7.231, 5.601, 4.979], [6.7, 2.551, 6.51], [7.219, 2.285, 9.748], [11.086, 5.085, 0.447], [4.66, 5.193, 7.845], [7.01, 10.115, 7.052], [4.446, 3.459, 5.002], [9.823, 5.629, 6.8], [9.379, 9.999, 5.979], [1.967, 9.037, 1.152], [1.732, 10.153, 6.682], [4.516, 9.528, 6.952], [0.288, 3.861, 6.488], [6.26, 6.936, 7.094], [6.069, 1.311, 3.663], [6.136, 6.846, 0.749], [6.093, 6.303, 9.807], [4.628, 4.124, 10.197], [3.867, 10.593, 2.303], [1.986, 6.444, 0.983], [3.342, 0.766, 0.287], [8.421, 8.683, 11.017], [1.529, 2.652, 4.421], [10.962, 11.411, 7.609], [4.251, 9.42, 11.301], [1.12, 1.898, 1.813], [1.839, 4.319, 2.459], [1.742, 3.684, 10.924], [4.231, 1.777, 7.256], [9.011, 5.984, 1.845], [10.302, 10.312, 0.953], [7.142, 4.165, 0.432], [7.249, 4.668, 8.133], [8.713, 0.343, 11.246], [8.773, 8.442, 2.489], [11.243, 7.68, 1.969], [9.167, 6.178, 10.222], [1.68, 1.709, 6.875], [3.968, 0.291, 5.07], [2.027, 10.108, 9.498], [0.01, 5.147, 8.83], [10.933, 1.499, 5.475], [3.146, 8.746, 4.463], [2.667, 3.672, 8.317], [5.336, 7.385, 4.569], [11.382, 0.879, 10.769], [2.607, 1.282, 9.332], [4.283, 8.098, 2.175], [8.174, 2.096, 2.16], [9.623, 3.358, 8.049], [10.101, 6.754, 4.075], [5.944, 8.797, 9.096], [4.193, 5.035, 1.334], [8.421, 1.053, 4.82]], "Si": [[2.825, 5.502, 2.072], [0.74, 2.469, 5.797], [3.656, 4.736, 9.018], [1.957, 2.765, 2.884], [7.71, 1.121, 3.383], [10.281, 11.191, 11.012], [6.103, 5.799, 8.234], [5.727, 9.934, 8.016], [10.699, 4.488, 7.579], [8.236, 9.08, 6.68], [6.572, 6.981, 5.512], [4.015, 7.595, 3.687], [9.821, 7.204, 2.562], [0.981, 7.776, 0.875], [2.816, 2.115, 7.942], [3.577, 9.316, 1.371]], "Ta": [[0.57, 10.03, 8.291], [5.139, 1.987, 5.556], [8.435, 9.89, 1.363], [7.79, 2.816, 8.067], [3.299, 10.133, 5.711], [9.588, 0.44, 6.258], [5.615, 5.177, 0.05], [9.141, 5.44, 5.049], [7.777, 2.055, 0.228], [9.3, 5.002, 0.223]]}}, "run_times": ["melt and quench on the learned potential PET-MAD-S 1.6 (with VASP's single points, to correct its pressure), 4 runs (98 to 101 atoms): 5,416 to 7,381 s each on 4 vCPUs (AMD EPYC, Intel Xeon).", "r²SCAN+rVV10 relaxation in VASP, 6 runs (98 to 104 atoms): 418 to 1,033 s each on 16 vCPUs (AMD EPYC, Intel Xeon).", "r²SCAN response to a field in VASP, 4 runs (98 to 104 atoms): 1,715 to 2,877 s each on 16 vCPUs (AMD EPYC).", "r²SCAN+rVV10 force constants in VASP, 4 runs (98 to 104 atoms): 538 to 915 s each on 16 vCPUs (AMD EPYC, Intel Xeon).", "r²SCAN+rVV10 elastic constants in VASP, 6 runs (98 to 104 atoms): 867 to 1,376 s each on 16 vCPUs (AMD EPYC, Intel Xeon).", "HSE06 levels in VASP, 4 runs (98 to 104 atoms): 210 to 261 s each on 16 vCPUs (AMD EPYC, Intel Xeon).", "r²SCAN optical spectrum in VASP, 4 runs (98 to 104 atoms): 543 to 1,136 s each on 16 vCPUs (AMD EPYC, Intel Xeon).", "r²SCAN response to a field in VASP (again, by damped steps, as the Born charges had missed their sum rule), 2 runs (98 to 101 atoms): 1,416 to 3,328 s each on 16 vCPUs (AMD EPYC, Intel Xeon).", "melt and quench on the learned potential PET-MAD-S 1.6, 2 runs (104 atoms): 4,682 to 4,737 s each on 4 vCPUs (Intel Xeon)."]}